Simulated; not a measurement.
{"formula": "Ba3Fe2PdO9", "space_group": "P-3m1", "property": "lattice thermal conductivity", "of": {"temperature_K": 600}, "method": {"name": "the phonons' Boltzmann equation with three-phonon, four-phonon and isotope scattering but none by electrons or spins, and wave-like tunnelling between branches, on forces from r²SCAN+U", "program": "The DFT code, phono3py 4.13 and FourPhonon 1.3, with our own scripts for the force constants", "known_error": "In our tests near 300 K, some in PBEsol, crystals that were too anharmonic for this method or had imaginary modes came out at 0.3 to 4 times the measured value."}, "notes": ["The crystal is taken as perfectly ordered, and any mixing of its elements on one kind of site, as in a solid solution, would usually lower the conductivity, and greatly if their masses differ widely.", "An element's sites are numbered in the order in which the structure lists them.", "The supercells' electrons are smeared by 0.2 eV, which weakens any anomaly that comes from the Fermi surface.", "Wavevectors q are in the reciprocal axes of the conventional cell.", "The remaining notes are on the crystal's structure and ground state.", "r²SCAN+U can choose the wrong magnetic order, or give one to a crystal that really has none."], "caution": "Some of these results are doubtful; see the notes after them.", "values": {"conductivity_W_per_m_K": null}, "structure": {"cell": {"a": 5.641, "c": 6.934}, "sites": [["Ba", "1a", 0, 0, 0], ["Ba", "2d", "1/3", "2/3", 0.3359], ["Fe", "2d", "1/3", "2/3", 0.8381], ["Pd", "1b", 0, 0, 0.5], ["O", "3e", 0.5, 0, 0], ["O", "6i", 0.1686, 0.8314, 0.6693]], "relaxed_in": "r²SCAN+U (U = 2.5 eV on Fe)", "starting_structure": "a calculated one from the Alexandria database"}, "ground_state": {"method": "r²SCAN+U", "program": "dft", "energy_above_hull_meV_per_atom": 74, "magnetic_order": "antiferromagnetic", "kind_of_order_is_decided_in_this_method": false}, "notes_on_the_results": {"notes": ["Those differ slightly, which adds to the error of any difference between the runs, and can by itself fail a check.", "The conductivity isn't settled, since at 600 K the calculated widths of its phonons are on average 16.2% of their frequencies, counting none as over 100%, and we trust this perturbation theory only up to 8%. Without four-phonon scattering, whose calculated rates are unsure once they are so high, the mean width would be 10.3%. The fitted force constants give no imaginary phonon.", "The solution itself came to 1.56 W/(m K), as a mean over directions. That and the figures below may be far off, and count as no values. In our tests, crystals that were too anharmonic mostly came out at 0.4 to 0.9 times their measured conductivities, but CuI at 4 times. The force constants were fitted to the forces in 40 randomly displaced supercells, without the long-range forces of Born charges, which need a gap.", "By direction, the solution came to 1.56 W/(m K) in the plane of a and b, and 1.57 along c.", "The forces are those of the antiferromagnetic state that was calculated, at 0 K. Its spins or orbitals then have less symmetry than the crystal, so the fit averages the force constants over their domains, and misses the harmonic forces by 2.2%. Heat that the spins carry is left out, and so is their scattering of phonons. That scattering would lower the lattice's part, above all where the spins are disordered. In r²SCAN+U the crystal has no gap, or one of under 0.1 eV. Heat that electrons carry, which is most of a good metal's, is left out, and so is their scattering of phonons. In our test, InAs, InSb and black phosphorus, whose calculated gaps are under 0.1 eV, came within 13% of their measured conductivities. Cu, TiC and θ-TaN came within 15% of the lattice's part in published calculations that have that scattering, but W was 4 times as high. Al was about 2 to 3.5 times as high as published even without it. TiN, HfN, TaC and NbC, which were checked for their high values, were 4 to 9 times as high as published lattice parts.", "The heat capacity is 3.13 MJ/(m³ K). In displacements as large as classical thermal motion's, the cubic forces are 29% of the harmonic ones. The strongest bonds set that figure, which says little of a loosely held atom. Over all the modes, most of which carry little heat, the phonons' widths are on average 16.2% of their frequencies, and would be 10.3% without four-phonon scattering. Four-phonon collisions make 13% of the scattering of those that carry the heat.", "Half of the heat is carried by phonons below 66 cm⁻¹, and nine tenths below 197, in a spectrum that reaches 536. Half is carried by free paths of over 6.7 nm, in modes that hold 0.54% of the heat capacity. Half is carried by phonons that are faster than 3.2 km/s, and half by those that live longer than 1.9 ps. These medians follow whichever modes still carry the heat, so more scattering can raise them.", "By frequency, in steps of 50 cm⁻¹ from zero, the shares of the heat are 36, 41, 9, 5, 2, 2 and 2%, with 3% above 350. By branch, counted from the lowest at each wavevector, the first 6 carry 15, 33, 28, 4, 3 and 1%, and the other 39 together 17%.", "These are the 8 modes with the largest shares of the heat on this mesh of 567 wavevectors, each with its number of equivalent wavevectors, its frequency, speed and lifetime, and their joint share: branch 3 at q = (1/9, 0, 0), ×6, 46 cm⁻¹, 5.9 km/s, 5.4 ps, 8.5%; branch 2 at q = (0, 1/9, 1/7), ×6, 38 cm⁻¹, 3.6 km/s, 9.5 ps, 4.6%; branch 3 at q = (0, 0, 1/7), ×2, 43 cm⁻¹, 6.0 km/s, 8.1 ps, 4.2%; branch 2 at q = (1/9, 0, 0), ×6, 27 cm⁻¹, 3.5 km/s, 6.7 ps, 3.8%; branch 3 at q = (1/9, 0, 1/7), ×6, 62 cm⁻¹, 5.6 km/s, 2.9 ps, 3.4%; branch 1 at q = (0, 1/9, 1/7), ×6, 38 cm⁻¹, 3.6 km/s, 6.7 ps, 3.3%; branch 2 at q = (1/9, 0, 1/7), ×6, 37 cm⁻¹, 3.6 km/s, 6.6 ps, 3.2%; branch 2 at q = (1/9, 1/9, 0), ×6, 48 cm⁻¹, 3.4 km/s, 5.8 ps, 2.3%. The modes nearest Γ also stand for the longer waves that the mesh misses, so their shares, and those of the lowest frequencies, depend on the mesh.", "It would be 11% higher without four-phonon scattering, the same with one isotope of each element, and the same by relaxation times. Tunnelling between modes gives 40% of it, or 0.63 W/(m K), which is left out of the shares of the heat above. Our own correction for the longest sound waves, which phono3py's mesh samples poorly, gives 9% of the conductivity. In grains of 100 nm, whose walls scatter every phonon, it is 1.45 W/(m K), or 93% as much. That includes 0.63 W/(m K) of tunnelling, which was calculated again with the walls' scattering added to the modes' widths. Of the heat in those grains, tunnelling aside, half is carried below 73 cm⁻¹ and nine tenths below 218, and the lowest three branches carry 73%. Tunnelling isn't calculated again for the mean values without four-phonon scattering and with one isotope of each element, but is held at 0.63 W/(m K).", "By the fitted force constants, the lowest optical mode at Γ is 112 cm⁻¹, moving the atoms mostly perpendicular to c, with 73% of its kinetic energy on Ba (50% on Ba1 and 23% on Ba2) and 15% on O; and the lowest mode of the waves that double the cell, at A, is 72 cm⁻¹, moving the atoms mostly perpendicular to c, with 64% of its kinetic energy on Ba (64% on Ba2), 17% on Pd and 16% on O (16% on O2). A mode can be low because its atoms are heavy, so these shares needn't show which atom is held most loosely.", "At 600 K its phonons are strongly damped. Heat then also shifts their frequencies, which is left out, and can change the value by a third or more.", "In its harmonic spectrum, by frozen waves, a mode at Γ or on the zone's boundary is too soft, beside the calculation's noise, to be sure of its frequency or that it's real.", "The remaining notes are on the crystal's structure and ground state.", "The magnetic order is undecided, since the lowest states are too close to rank with confidence.", "The ground state's Fermi level lies about 0.8 eV below a gap of about 0.6 eV, with 4 holes between them for every 30 atoms.", "The crystal comes out as a metal with its U, which suits insulators: a U favours moments, and an order of charges or orbitals that would open a gap can be missed."]}, "run_times": {"this_property": ["Drawing of randomly displaced supercells: 2 s on 4 vCPUs (AMD EPYC).", "r²SCAN+U single point, 44 runs (spin-polarised): from 2.5 min (90 atoms, 18 k-points) to 30 min (120 atoms, 18 k-points) on 16 vCPUs, summing to 5.9 h.", "r²SCAN+U single point (150 atoms, 20 k-points, spin-polarised): 21 min on 32 vCPUs (AMD EPYC).", "r²SCAN+U single point, with its SCF unconverged, 4 runs (150 atoms, 20 k-points, spin-polarised): 92 min to 3.6 h each on 32 vCPUs (AMD EPYC), summing to 10 h.", "r²SCAN+U single point, out of memory, 2 runs (150 atoms, 20 k-points, spin-polarised): 16 to 24 s each on 32 vCPUs (AMD EPYC).", "r²SCAN+U single point (150 atoms, 10 k-points, spin-polarised): 65 min on 16 vCPUs (AMD EPYC).", "phono3py and FourPhonon, phonon Boltzmann transport with three-phonon scattering and randomly sampled four-phonon processes, after a fit of force constants to given forces (15 atoms, 567 three-phonon q-points): 9.2 min on 16 vCPUs (AMD EPYC).", "Together these used 451 vCPU-hours."]}}